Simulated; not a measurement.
{"material": "amorphous SiO₂/largely crystalline HfO₂ with an oxide layer of 50% W and 50% Zr, at 10.9×10¹⁴ cations/cm²", "family": "thinner and thicker dipole layers between amorphous silica and largely crystalline hafnia", "design": {"dopant": "Zr", "codopant": "W", "share": 50, "cations": 12}, "added_cations_1e14_per_cm2": {"W": 5.44, "Zr": 5.44}, "method": "Learned potentials made this structure. NEP89 quenched the two films, and PET-MAD relaxed them, and then, with every mass set to 25 u, melted the middle of the stack at 5000 K, held it at 3200 K for 4.5 ps, cooled it to 1400 K in 9 ps and then to 100 K, and relaxed it. r²SCAN at 500 eV (PAW, Γ point, dipole correction) then relaxed it for up to 12 steps, towards 0.12 eV/Å. Atoms tagged 0 stayed where the potentials put them, and those tagged 2 moved as one body. The undoped stacks' and crystalline oxides' values were calculated beforehand in the DFT code, with the same PAW files. A threshold shift is the vacuum step of a blank, which is the same stack with a layer of HfO₂, less this stack's. The blank's layer has as many cations as this one. What HSE06 adds to the blank is taken from a blank with eight. No cell was tested for whether bonds still join the silica to the hafnia.", "check_against_measurements": "At this dose the method failed its check. With La, Al and Y, mean shifts from the blank were 0.37 V off, where predicting no shift gives 0.29, though the three came out in the measured order. From the stack with no layer, which wasn't the check's zero, they were 0.20 V off. The measured values were interpolated or scaled from other doses, and the other elements and quantities are unchecked at this one. No measured shift was compared for W. No measured shift was compared for Zr.", "limits": "There is no silicon channel, gate metal or fixed charge, and the layer was put at the interface by hand. The potentials have no explicit long-range electrostatics. PET-MAD's energies favour large dipoles more than r²SCAN's do, so it probably exaggerates differences between layers. The slab's free faces can set its gap. The melt's height is fixed by an assumed volume for each oxide, which the added thickness mostly repeats.", "note": "This is one small glass. Its step scatters from glass to glass by 0.6 to 1.2 V, depending on the layer, so only the mean of many is a prediction. A state's shares are as the DFT code divides it among the atoms, and another division would give other shares.", "zero_of_the_shifts": "The blank only adds HfO₂ to HfO₂, which should shift nothing, yet its vacuum step lies 0.41 ± 0.05 V from that of the stack with no layer, for an unknown cause. So the zero of these shifts is unsure by about that much, and those from the blank were mostly more negative than the measured ones. This layer's mean shift is negative from the blank and positive from the stack with no layer, so the calculation doesn't show which way it moves a threshold.", "threshold_shift_of_all_cells_V": {"mean": -0.16, "standard_error": 0.068, "cells": 128, "mean_from_the_stack_with_no_layer": 0.25}, "r2SCAN": {"vacuum_step_hafnia_less_silica_eV": -0.678, "slab_gap_eV": 2.552, "highest_filled_state_shares": {"O": 0.96, "Si": 0.0, "Hf": 0.04, "Zr": 0.0, "W": 0.0}, "lowest_empty_state_shares": {"O": 0.39, "Si": 0.01, "Hf": 0.02, "Zr": 0.05, "W": 0.54}, "threshold_shift_V": -1.071, "largest_force_left_eV_per_angstrom": 0.078, "dopants": {"W": {"effective_coordination_number": 4.41, "oxygen_bond_angstrom": 1.825, "share_of_its_oxygens_on_Si": 0.11, "share_of_its_oxygens_on_Hf": 0.52}, "Zr": {"effective_coordination_number": 5.06, "oxygen_bond_angstrom": 2.065, "share_of_its_oxygens_on_Si": 0.42, "share_of_its_oxygens_on_Hf": 0.23}}, "Si_O_Si_bridges": 41, "oxygens_on_one_Si": 14, "O_O_bonds": 0}, "structure_from_the_learned_potentials": {"cell_angstrom": [10.5, 10.5, 32.0], "elements": "O Si O O O Si Si Si Si O O Si O O O O Si O O O O O O Si O Si O O O O O Si O O O O Si O O Si O O Si O Si Si O O O Si Si Si Si O Si Si O Si O O O Si Si O O O O O O O O O O Hf O O O Hf Hf Hf O O O Hf O O O O Hf Hf Hf Hf O Hf Hf O O O O O Hf Hf O O O Hf Hf Hf O O O O O O O Hf O O O O O O O Hf O O Hf Hf Hf O O Hf O O O O Hf O O O O O O Hf O O Zr O O O O Zr O O O W O Zr O O O O O W Zr O O O W O Zr O O O O Zr O W O W O W O O O O", "tags": "100111011111110000011000110101110111101010111000010100011101000001110001222211122121211111112122112221212221222211121112211212122111221122112212111111111111111111111111111111111111111111", "positions_angstrom": [[5.437, 0.712, 11.191], [4.524, 10.298, 5.98], [1.972, 4.996, 6.526], [3.146, 10.402, 9.917], [4.476, 2.934, 10.44], [4.368, 2.99, 14.344], [3.104, 3.962, 7.097], [8.204, 3.227, 11.936], [5.844, 9.663, 11.189], [1.055, 8.838, 10.095], [8.365, 1.336, 15.013], [8.85, 7.496, 16.961], [2.272, 9.538, 12.305], [7.162, 3.276, 10.711], [4.598, 0.019, 7.618], [3.506, 0.895, 5.317], [0.924, 6.164, 6.992], [7.426, 4.479, 6.374], [9.435, 8.549, 8.69], [1.946, 3.498, 10.601], [0.987, 0.94, 10.885], [1.912, 10.171, 6.922], [0.801, 6.593, 8.561], [9.848, 1.529, 6.325], [7.911, 3.672, 13.474], [8.791, 5.953, 11.38], [3.828, 8.836, 5.756], [7.414, 9.649, 11.52], [4.62, 3.964, 6.429], [0.676, 2.737, 12.829], [3.905, 5.292, 11.168], [0.079, 7.715, 9.498], [3.237, 8.404, 8.275], [5.259, 2.337, 13.135], [8.5, 6.555, 12.893], [3.566, 4.199, 13.62], [4.563, 1.933, 11.708], [7.57, 10.186, 7.574], [8.67, 1.665, 12.119], [2.565, 8.672, 6.8], [5.795, 5.585, 13.218], [9.697, 3.078, 6.731], [8.706, 0.138, 11.47], [3.349, 6.709, 13.264], [4.217, 5.447, 12.781], [2.15, 1.126, 6.2], [9.974, 0.565, 7.638], [9.91, 5.659, 6.608], [6.497, 2.114, 6.961], [3.394, 4.118, 10.146], [7.138, 0.727, 6.39], [1.844, 10.041, 10.842], [8.919, 4.444, 7.079], [8.658, 4.427, 8.698], [4.135, 9.626, 8.903], [7.304, 4.47, 9.598], [5.436, 9.1, 9.718], [1.613, 2.265, 11.628], [6.092, 4.233, 8.576], [9.812, 4.385, 15.297], [2.488, 2.455, 7.096], [8.942, 10.105, 8.456], [6.124, 3.7, 7.032], [1.508, 7.546, 6.318], [8.492, 1.073, 5.545], [7.441, 5.863, 10.453], [8.895, 0.338, 9.891], [9.904, 6.936, 10.764], [3.309, 4.565, 8.562], [6.03, 0.002, 5.444], [0.724, 1.404, 5.468], [3.036, 1.693, 12.198], [3.585, 2.688, 24.865], [5.335, 3.805, 25.146], [0.088, 5.215, 24.664], [5.328, 5.176, 26.615], [2.423, 6.483, 22.357], [8.717, 9.666, 21.192], [9.67, 6.45, 19.914], [7.088, 1.222, 26.256], [7.086, 10.465, 24.674], [2.769, 0.797, 21.073], [1.834, 10.426, 26.628], [6.461, 9.879, 18.626], [7.082, 7.939, 24.857], [5.238, 9.016, 23.063], [5.035, 1.247, 22.162], [7.899, 0.853, 21.958], [2.538, 4.472, 18.64], [3.609, 10.27, 22.536], [10.425, 3.837, 22.2], [4.108, 1.925, 20.236], [3.573, 5.216, 24.664], [6.787, 2.249, 22.648], [8.839, 3.804, 25.149], [8.832, 5.178, 26.616], [0.704, 0.898, 18.242], [5.226, 3.788, 23.098], [8.84, 10.426, 26.626], [5.336, 10.426, 26.629], [5.333, 9.056, 25.156], [3.536, 4.83, 22.431], [3.582, 10.464, 24.672], [1.896, 9.079, 23.02], [0.088, 2.689, 24.867], [3.579, 6.467, 26.25], [1.836, 3.806, 25.153], [0.668, 7.454, 22.729], [0.087, 10.466, 24.668], [0.081, 7.94, 24.86], [5.339, 2.369, 26.676], [1.828, 7.619, 26.679], [8.662, 3.451, 22.983], [5.062, 5.905, 21.308], [5.126, 0.592, 19.249], [3.587, 1.219, 26.256], [10.381, 0.168, 20.713], [10.262, 5.783, 21.8], [8.826, 6.2, 17.929], [1.838, 2.368, 26.683], [5.333, 7.616, 26.678], [6.229, 5.44, 18.787], [10.491, 2.757, 20.552], [7.08, 6.469, 26.245], [8.482, 4.73, 20.106], [7.078, 5.215, 24.66], [5.745, 7.831, 21.603], [8.833, 9.057, 25.152], [0.087, 1.218, 26.256], [8.359, 0.426, 19.16], [3.904, 8.719, 20.96], [4.517, 7.312, 16.718], [7.089, 2.69, 24.862], [8.829, 7.619, 26.677], [5.278, 8.332, 18.175], [1.796, 3.782, 22.976], [1.831, 9.057, 25.153], [3.581, 7.94, 24.866], [8.671, 6.997, 15.405], [9.709, 9.761, 12.398], [1.832, 5.177, 26.626], [8.837, 2.369, 26.683], [9.347, 8.557, 22.721], [0.081, 6.471, 26.25], [0.617, 5.332, 18.9], [0.861, 8.009, 14.335], [3.59, 8.598, 13.471], [3.039, 2.454, 18.498], [2.294, 9.101, 18.618], [3.302, 3.941, 20.55], [7.617, 4.374, 16.568], [2.055, 1.775, 16.725], [5.517, 3.644, 15.332], [0.449, 1.779, 15.612], [5.128, 8.826, 12.339], [2.528, 8.04, 19.936], [4.417, 8.613, 15.281], [9.35, 8.338, 13.727], [6.558, 0.272, 16.702], [8.986, 8.226, 19.762], [1.367, 3.722, 17.123], [9.732, 9.554, 15.439], [0.857, 7.816, 20.635], [5.842, 4.298, 17.063], [9.874, 2.676, 14.316], [5.701, 2.949, 18.103], [6.008, 6.211, 15.967], [7.397, 6.585, 21.333], [6.724, 5.063, 20.447], [4.071, 5.106, 17.32], [9.865, 4.37, 17.32], [7.444, 9.266, 14.267], [3.059, 6.533, 19.202], [2.397, 7.345, 16.466], [10.416, 7.976, 17.292], [7.332, 5.424, 14.527], [9.301, 4.399, 11.512], [1.155, 8.548, 16.049], [6.718, 9.157, 20.568], [9.952, 1.372, 19.378], [6.332, 3.332, 20.873], [7.925, 10.25, 15.661], [7.909, 8.794, 17.169], [1.993, 10.093, 16.053], [3.443, 2.098, 15.3], [9.274, 2.748, 18.21]]}, "structure_after_r2SCAN": {"cell_angstrom": [10.5, 10.5, 32.0], "elements": "O Si O O O Si Si Si Si O O Si O O O O Si O O O O O O Si O Si O O O O O Si O O O O Si O O Si O O Si O Si Si O O O Si Si Si Si O Si Si O Si O O O Si Si O O O O O O O O O O Hf O O O Hf Hf Hf O O O Hf O O O O Hf Hf Hf Hf O Hf Hf O O O O O Hf Hf O O O Hf Hf Hf O O O O O O O Hf O O O O O O O Hf O O Hf Hf Hf O O Hf O O O O Hf O O O O O O Hf O O Zr O O O O Zr O O O W O Zr O O O O O W Zr O O O W O Zr O O O O Zr O W O W O W O O O O", "tags": "100111011111110000011000110101110111101010111000010100011101000001110001222211122121211111112122112221212221222211121112211212122111221122112212111111111111111111111111111111111111111111", "positions_angstrom": [[5.408, 0.699, 11.161], [4.524, 10.298, 5.98], [1.972, 4.996, 6.526], [3.139, 10.4, 9.908], [4.452, 2.938, 10.432], [4.293, 2.984, 14.278], [3.104, 3.962, 7.097], [8.164, 3.231, 11.928], [5.825, 9.652, 11.183], [1.054, 8.825, 10.095], [8.3, 1.37, 15.012], [8.728, 7.49, 16.942], [2.244, 9.558, 12.3], [7.148, 3.273, 10.688], [4.598, 0.019, 7.618], [3.506, 0.895, 5.317], [0.924, 6.164, 6.992], [7.426, 4.479, 6.374], [9.435, 8.549, 8.69], [1.917, 3.495, 10.566], [0.961, 0.934, 10.84], [1.912, 10.171, 6.922], [0.801, 6.593, 8.561], [9.848, 1.529, 6.325], [7.829, 3.674, 13.45], [8.767, 5.961, 11.38], [3.828, 8.836, 5.756], [7.395, 9.651, 11.51], [4.62, 3.964, 6.429], [0.625, 2.742, 12.775], [3.866, 5.32, 11.117], [0.073, 7.71, 9.5], [3.237, 8.404, 8.275], [5.204, 2.289, 13.111], [8.453, 6.568, 12.878], [3.519, 4.194, 13.524], [4.524, 1.912, 11.676], [7.57, 10.186, 7.574], [8.636, 1.667, 12.116], [2.565, 8.672, 6.8], [5.741, 5.616, 13.157], [9.697, 3.078, 6.731], [8.686, 0.141, 11.465], [3.288, 6.722, 13.217], [4.171, 5.467, 12.728], [2.15, 1.126, 6.2], [9.974, 0.565, 7.638], [9.91, 5.659, 6.608], [6.497, 2.114, 6.961], [3.368, 4.119, 10.135], [7.138, 0.727, 6.39], [1.829, 10.043, 10.828], [8.919, 4.444, 7.079], [8.658, 4.427, 8.698], [4.135, 9.626, 8.903], [7.301, 4.476, 9.591], [5.429, 9.081, 9.712], [1.57, 2.264, 11.588], [6.092, 4.233, 8.576], [9.75, 4.384, 15.266], [2.488, 2.455, 7.096], [8.942, 10.105, 8.456], [6.124, 3.7, 7.032], [1.508, 7.546, 6.318], [8.492, 1.073, 5.545], [7.426, 5.87, 10.439], [8.88, 0.341, 9.887], [9.891, 6.927, 10.755], [3.309, 4.565, 8.562], [6.03, 0.002, 5.444], [0.724, 1.404, 5.468], [2.992, 1.686, 12.154], [3.432, 2.57, 24.76], [5.182, 3.687, 25.041], [-0.065, 5.097, 24.559], [5.175, 5.058, 26.51], [2.288, 6.413, 22.153], [8.63, 9.63, 21.094], [9.403, 6.421, 19.899], [6.935, 1.104, 26.15], [6.933, 10.347, 24.568], [2.629, 0.683, 20.99], [1.681, 10.308, 26.522], [6.345, 9.843, 18.564], [6.929, 7.821, 24.751], [5.102, 8.87, 22.95], [4.903, 1.108, 22.077], [7.789, 0.804, 21.84], [2.36, 4.402, 18.595], [3.47, 10.141, 22.439], [10.28, 3.741, 22.119], [3.958, 1.834, 20.182], [3.42, 5.098, 24.559], [6.637, 2.142, 22.561], [8.686, 3.686, 25.044], [8.679, 5.061, 26.511], [0.587, 0.836, 18.133], [5.064, 3.668, 22.984], [8.687, 10.308, 26.52], [5.182, 10.309, 26.524], [5.18, 8.939, 25.051], [3.39, 4.754, 22.346], [3.429, 10.346, 24.567], [1.749, 8.949, 22.912], [-0.066, 2.571, 24.762], [3.426, 6.349, 26.144], [1.683, 3.688, 25.047], [0.496, 7.335, 22.657], [-0.066, 10.348, 24.563], [-0.072, 7.822, 24.754], [5.186, 2.251, 26.57], [1.675, 7.501, 26.574], [8.507, 3.357, 22.879], [5.012, 5.801, 21.281], [4.966, 0.522, 19.159], [3.434, 1.102, 26.15], [10.283, 0.134, 20.618], [10.088, 5.682, 21.737], [8.649, 6.193, 17.898], [1.685, 2.251, 26.578], [5.18, 7.498, 26.572], [6.043, 5.344, 18.714], [10.395, 2.712, 20.447], [6.927, 6.351, 26.14], [8.311, 4.577, 19.996], [6.925, 5.097, 24.555], [5.638, 7.776, 21.446], [8.68, 8.939, 25.047], [-0.066, 1.1, 26.151], [8.241, 0.397, 19.049], [3.771, 8.604, 20.852], [4.4, 7.257, 16.702], [6.936, 2.572, 24.757], [8.676, 7.501, 26.571], [5.188, 8.253, 18.159], [1.66, 3.709, 22.879], [1.678, 8.939, 25.048], [3.428, 7.822, 24.76], [8.553, 7.002, 15.378], [9.69, 9.764, 12.387], [1.679, 5.059, 26.521], [8.684, 2.252, 26.577], [9.203, 8.456, 22.6], [-0.072, 6.353, 26.144], [0.419, 5.266, 18.88], [0.762, 7.994, 14.33], [3.558, 8.603, 13.461], [2.919, 2.401, 18.432], [2.103, 8.971, 18.584], [3.171, 3.863, 20.481], [7.505, 4.374, 16.507], [1.978, 1.726, 16.664], [5.446, 3.662, 15.231], [0.403, 1.728, 15.505], [5.109, 8.817, 12.336], [2.342, 7.911, 19.906], [4.32, 8.593, 15.296], [9.278, 8.35, 13.719], [6.44, 0.264, 16.638], [8.856, 8.237, 19.641], [1.231, 3.669, 17.079], [9.654, 9.56, 15.442], [0.652, 7.717, 20.565], [5.717, 4.244, 16.993], [9.824, 2.685, 14.278], [5.639, 2.842, 17.955], [5.886, 6.196, 15.923], [7.333, 6.54, 21.067], [6.574, 4.928, 20.353], [3.94, 5.001, 17.244], [9.721, 4.355, 17.293], [7.39, 9.317, 14.227], [2.907, 6.44, 19.115], [2.286, 7.294, 16.43], [10.305, 7.919, 17.254], [7.24, 5.424, 14.508], [9.266, 4.405, 11.523], [1.059, 8.524, 16.047], [6.606, 9.159, 20.504], [9.841, 1.323, 19.272], [6.169, 3.19, 20.756], [7.852, 10.279, 15.647], [7.798, 8.8, 17.118], [1.919, 10.061, 16.035], [3.368, 2.106, 15.24], [9.162, 2.691, 18.107]]}, "run_times": ["melt and quench of 2 cells with the learned potential PET-MAD, 64 runs (186 atoms): 4,592 to 6,851 s each on 4 vCPUs (AMD EPYC).", "r²SCAN relaxation, 128 runs (186 atoms): 148 to 1,033 s each on 16 vCPUs (AMD EPYC, Intel Xeon).", "HSE06 single point, 4 runs (186 atoms): 611 to 1,264 s each on 16 vCPUs (AMD EPYC, Intel Xeon)."]}